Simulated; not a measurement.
{"material": "amorphous Zr₀.₇Si₀.₃O₁.₇₁N₀.₁₉ on 4H-SiC", "family": "amorphous insulators on GaN and silicon carbide", "design": {"channel": "4H-SiC", "host": "Zr", "guest": "Si", "share": 0.3, "nitrogen": 0.1}, "what": "one periodic stack of amorphous Zr₀.₇Si₀.₃O₁.₇₁N₀.₁₉ and 4H-SiC(0001), with two interfaces", "formula": "Zr24C120H24N8O68Si130", "method": "Quenched from the melt with the learned potential PET-MAD, and partly relaxed in r²SCAN with the channel's inner planes held. The barriers use this stack's line-up, HSE06 edges for the channel, and dielectric-dependent PBE0 edges for the vibrating glass. The channel is two mirrored halves, whose backs are capped with hydrogen and face each other across a gap.", "check_against_measurements": {"summary": "Barriers for holes were compared with 18 photoemission values from three groups, mostly of simple oxides on GaN. A change of insulator within one group's values was 0.63 eV off, against 1.03 eV for predicting no change, but among the metal oxides alone it was hardly better than predicting no change. Barriers for electrons failed the same check (1.6 eV off, no better than no change), and oxynitrides, the interface's own dipole and the other properties are unchecked.", "properties": {"barrier for holes": {"bar": "missed, with an error in a change of 0.63 eV, where 0.5 was allowed and predicting no change gives 1.03", "least_change_taken_as_resolved": "0.65 eV"}}, "failed": {"barrier for electrons": "an error in a change of 1.63 eV, against a bar of 0.50 and 1.60 for predicting no change"}}, "known_limit": "Against 12 measured cases on GaN and SiC, ten of this method's conduction edges were within about 0.8 eV, as often high as low. MgO's was about 3 eV too low, and that of an oxide of Al and Ti 1.5 eV too high. So a change in the barrier for electrons between insulators was no better than predicting none.", "caveats": ["By our own rule, a cell is partly crystallised if its cations' strongest Bragg peak is over half a perfect crystal's. Glassy ones have 0.15 to 0.4 of it, and some lie between.", "The hybrid's gaps of these glasses can miss those of real films by about 2 eV either way. Silica's is 9.9 eV against a measured 8.9 (Afanas'ev and Stesmans, 2000), and MgO's barriers on GaN are 2.3 eV for holes and 0.1 for electrons, against a measured 1.2 and 2.8 (Supardan and colleagues, 2019)."], "quench_ps": 13.8, "partly_crystallised": false, "strongest_bragg_peak_of_the_cations": 0.291, "barriers_ev": {"electrons": 0.757, "holes": 1.789}, "r2scan_gap_at_one_k_point_ev": 1.817, "largest_force_left_ev_angstrom": 0.13, "structure_from_learned_potential": {"lattice_angstrom": [[9.228, 5.328, 0.0], [-9.228, 5.328, 0.0], [0.0, 0.0, 45.788]], "sites_fractional": [["Si", 0.0014, 0.503, 0.6004], ["Si", 0.1647, 0.831, 0.5979], ["Si", 0.0008, 0.001, 0.5998], ["Si", 0.1662, 0.3321, 0.5979], ["Si", 0.3396, 0.6692, 0.5984], ["Si", 0.3305, 0.1665, 0.5981], ["Si", 0.5008, 0.4966, 0.5999], ["Si", 0.6662, 0.838, 0.5989], ["Si", 0.4976, 0.0031, 0.5995], ["Si", 0.6663, 0.3347, 0.5988], ["Si", 0.8337, 0.6706, 0.5995], ["Si", 0.8341, 0.1707, 0.5983], ["C", 0.1704, 0.666, 0.5853], ["C", 0.3317, 0.0004, 0.5849], ["C", 0.1646, 0.1659, 0.5841], ["C", 0.3353, 0.5006, 0.5854], ["C", 0.5006, 0.8369, 0.585], ["C", 0.4993, 0.3318, 0.5848], ["C", 0.6652, 0.6685, 0.5861], ["C", 0.8342, 0.0018, 0.5859], ["C", 0.6659, 0.1676, 0.5851], ["C", 0.8344, 0.503, 0.5857], ["C", 0.9991, 0.835, 0.5846], ["C", 0.0008, 0.3363, 0.5849], ["Si", 0.1672, 0.666, 0.5438], ["Si", 0.3331, 0.0003, 0.5437], ["Si", 0.1659, 0.166, 0.5433], ["Si", 0.3337, 0.5001, 0.5438], ["Si", 0.4999, 0.8339, 0.5436], ["Si", 0.4998, 0.3331, 0.5437], ["Si", 0.6664, 0.6669, 0.5442], ["Si", 0.8337, 0.0001, 0.544], ["Si", 0.6663, 0.1669, 0.5438], ["Si", 0.8338, 0.5007, 0.5441], ["Si", 0.9997, 0.8339, 0.5437], ["Si", 0.0, 0.3341, 0.5437], ["C", 0.1667, 0.5, 0.5299], ["C", 0.3333, 0.8333, 0.5299], ["C", 0.1667, 1.0, 0.5299], ["C", 0.3333, 0.3333, 0.5299], ["C", 0.5, 0.6667, 0.5299], ["C", 0.5, 0.1667, 0.5299], ["C", 0.6667, 0.5, 0.5299], ["C", 0.8333, 0.8333, 0.5299], ["C", 0.6667, 1.0, 0.5299], ["C", 0.8333, 0.3333, 0.5299], ["C", 0.0, 0.6667, 0.5299], ["C", 0.0, 0.1667, 0.5299], ["Si", 0.1667, 0.5, 0.4885], ["Si", 0.3333, 0.8333, 0.4885], ["Si", 0.1667, 1.0, 0.4885], ["Si", 0.3333, 0.3333, 0.4885], ["Si", 0.5, 0.6667, 0.4885], ["Si", 0.5, 0.1667, 0.4885], ["Si", 0.6667, 0.5, 0.4885], ["Si", 0.8333, 0.8333, 0.4885], ["Si", 0.6667, 1.0, 0.4885], ["Si", 0.8333, 0.3333, 0.4885], ["Si", 0.0, 0.6667, 0.4885], ["Si", 0.0, 0.1667, 0.4885], ["C", 0.1667, 0.6667, 0.4747], ["C", 0.3333, 0.0, 0.4747], ["C", 0.1667, 0.1667, 0.4747], ["C", 0.3333, 0.5, 0.4747], ["C", 0.5, 0.8333, 0.4747], ["C", 0.5, 0.3333, 0.4747], ["C", 0.6667, 0.6667, 0.4747], ["C", 0.8333, 0.0, 0.4747], ["C", 0.6667, 0.1667, 0.4747], ["C", 0.8333, 0.5, 0.4747], ["C", 0.0, 0.8333, 0.4747], ["C", 0.0, 0.3333, 0.4747], ["Si", 0.1667, 0.6667, 0.4335], ["Si", 0.3333, 0.0, 0.4335], ["Si", 0.1667, 0.1667, 0.4335], ["Si", 0.3333, 0.5, 0.4335], ["Si", 0.5, 0.8333, 0.4335], ["Si", 0.5, 0.3333, 0.4335], ["Si", 0.6667, 0.6667, 0.4335], ["Si", 0.8333, 0.0, 0.4335], ["Si", 0.6667, 0.1667, 0.4335], ["Si", 0.8333, 0.5, 0.4335], ["Si", 0.0, 0.8333, 0.4335], ["Si", 0.0, 0.3333, 0.4335], ["C", 1.0, 0.5, 0.4199], ["C", 0.1667, 0.8333, 0.4199], ["C", 0.0, 0.0, 0.4199], ["C", 0.1667, 0.3333, 0.4199], ["C", 0.3333, 0.6667, 0.4199], ["C", 0.3333, 0.1667, 0.4199], ["C", 0.5, 0.5, 0.4199], ["C", 0.6667, 0.8333, 0.4199], ["C", 0.5, 1.0, 0.4199], ["C", 0.6667, 0.3333, 0.4199], ["C", 0.8333, 0.6667, 0.4199], ["C", 0.8333, 0.1667, 0.4199], ["Si", 1.0, 0.5, 0.3785], ["Si", 0.1667, 0.8333, 0.3785], ["Si", 0.0, 0.0, 0.3785], ["Si", 0.1667, 0.3333, 0.3785], ["Si", 0.3333, 0.6667, 0.3785], ["Si", 0.3333, 0.1667, 0.3785], ["Si", 0.5, 0.5, 0.3785], ["Si", 0.6667, 0.8333, 0.3785], ["Si", 0.5, 1.0, 0.3785], ["Si", 0.6667, 0.3333, 0.3785], ["Si", 0.8333, 0.6667, 0.3785], ["Si", 0.8333, 0.1667, 0.3785], ["C", 0.1667, 0.6667, 0.3648], ["C", 0.3333, 0.0, 0.3648], ["C", 0.1667, 0.1667, 0.3648], ["C", 0.3333, 0.5, 0.3648], ["C", 0.5, 0.8333, 0.3648], ["C", 0.5, 0.3333, 0.3648], ["C", 0.6667, 0.6667, 0.3648], ["C", 0.8333, 0.0, 0.3648], ["C", 0.6667, 0.1667, 0.3648], ["C", 0.8333, 0.5, 0.3648], ["C", 0.0, 0.8333, 0.3648], ["C", 0.0, 0.3333, 0.3648], ["H", 0.1667, 0.6667, 0.3414], ["H", 0.3333, 0.0, 0.3414], ["H", 0.1667, 0.1667, 0.3414], ["H", 0.3333, 0.5, 0.3414], ["H", 0.5, 0.8333, 0.3414], ["H", 0.5, 0.3333, 0.3414], ["H", 0.6667, 0.6667, 0.3414], ["H", 0.8333, 0.0, 0.3414], ["H", 0.6667, 0.1667, 0.3414], ["H", 0.8333, 0.5, 0.3414], ["H", 0.0, 0.8333, 0.3414], ["H", 0.0, 0.3333, 0.3414], ["Si", 0.0023, 0.5027, 0.9985], ["Si", 0.1669, 0.8374, 0.0015], ["Si", 0.9997, 0.0039, 0.0001], ["Si", 0.1658, 0.338, 0.0005], ["Si", 0.334, 0.6745, 0.9997], ["Si", 0.3295, 0.172, 0.9996], ["Si", 0.4988, 0.5082, 0.9996], ["Si", 0.6663, 0.8387, 0.0012], ["Si", 0.4992, 0.0043, 0.0021], ["Si", 0.6654, 0.3384, 0.9988], ["Si", 0.8311, 0.6654, 0.9998], ["Si", 0.8348, 0.1699, 0.0015], ["C", 0.1657, 0.6696, 0.0138], ["C", 0.332, 0.0057, 0.0144], ["C", 0.1639, 0.1703, 0.014], ["C", 0.3319, 0.5057, 0.0134], ["C", 0.4997, 0.8371, 0.0147], ["C", 0.4989, 0.3385, 0.0125], ["C", 0.6678, 0.6707, 0.0136], ["C", 0.8341, 0.0022, 0.0145], ["C", 0.6664, 0.172, 0.0133], ["C", 0.8343, 0.5014, 0.0128], ["C", 0.998, 0.835, 0.0129], ["C", 0.0006, 0.338, 0.014], ["Si", 0.1664, 0.6667, 0.055], ["Si", 0.333, 0.0011, 0.0553], ["Si", 0.166, 0.1673, 0.0551], ["Si", 0.3331, 0.5011, 0.0548], ["Si", 0.4996, 0.8334, 0.0555], ["Si", 0.4999, 0.3343, 0.0544], ["Si", 0.6669, 0.6671, 0.055], ["Si", 0.8337, 0.0002, 0.0554], ["Si", 0.6666, 0.168, 0.0549], ["Si", 0.8337, 0.5, 0.0545], ["Si", 0.9994, 0.8334, 0.0549], ["Si", 0.0004, 0.3346, 0.055], ["C", 0.1667, 0.5, 0.0686], ["C", 0.3333, 0.8333, 0.0686], ["C", 0.1667, 1.0, 0.0686], ["C", 0.3333, 0.3333, 0.0686], ["C", 0.5, 0.6667, 0.0686], ["C", 0.5, 0.1667, 0.0686], ["C", 0.6667, 0.5, 0.0686], ["C", 0.8333, 0.8333, 0.0686], ["C", 0.6667, 1.0, 0.0686], ["C", 0.8333, 0.3333, 0.0686], ["C", 0.0, 0.6667, 0.0686], ["C", 0.0, 0.1667, 0.0686], ["Si", 0.1667, 0.5, 0.11], ["Si", 0.3333, 0.8333, 0.11], ["Si", 0.1667, 1.0, 0.11], ["Si", 0.3333, 0.3333, 0.11], ["Si", 0.5, 0.6667, 0.11], ["Si", 0.5, 0.1667, 0.11], ["Si", 0.6667, 0.5, 0.11], ["Si", 0.8333, 0.8333, 0.11], ["Si", 0.6667, 1.0, 0.11], ["Si", 0.8333, 0.3333, 0.11], ["Si", 0.0, 0.6667, 0.11], ["Si", 0.0, 0.1667, 0.11], ["C", 0.1667, 0.6667, 0.1238], ["C", 0.3333, 0.0, 0.1238], ["C", 0.1667, 0.1667, 0.1238], ["C", 0.3333, 0.5, 0.1238], ["C", 0.5, 0.8333, 0.1238], ["C", 0.5, 0.3333, 0.1238], ["C", 0.6667, 0.6667, 0.1238], ["C", 0.8333, 0.0, 0.1238], ["C", 0.6667, 0.1667, 0.1238], ["C", 0.8333, 0.5, 0.1238], ["C", 0.0, 0.8333, 0.1238], ["C", 0.0, 0.3333, 0.1238], ["Si", 0.1667, 0.6667, 0.165], ["Si", 0.3333, 0.0, 0.165], ["Si", 0.1667, 0.1667, 0.165], ["Si", 0.3333, 0.5, 0.165], ["Si", 0.5, 0.8333, 0.165], ["Si", 0.5, 0.3333, 0.165], ["Si", 0.6667, 0.6667, 0.165], ["Si", 0.8333, 0.0, 0.165], ["Si", 0.6667, 0.1667, 0.165], ["Si", 0.8333, 0.5, 0.165], ["Si", 0.0, 0.8333, 0.165], ["Si", 0.0, 0.3333, 0.165], ["C", 1.0, 0.5, 0.1786], ["C", 0.1667, 0.8333, 0.1786], ["C", 0.0, 0.0, 0.1786], ["C", 0.1667, 0.3333, 0.1786], ["C", 0.3333, 0.6667, 0.1786], ["C", 0.3333, 0.1667, 0.1786], ["C", 0.5, 0.5, 0.1786], ["C", 0.6667, 0.8333, 0.1786], ["C", 0.5, 1.0, 0.1786], ["C", 0.6667, 0.3333, 0.1786], ["C", 0.8333, 0.6667, 0.1786], ["C", 0.8333, 0.1667, 0.1786], ["Si", 1.0, 0.5, 0.22], ["Si", 0.1667, 0.8333, 0.22], ["Si", 0.0, 0.0, 0.22], ["Si", 0.1667, 0.3333, 0.22], ["Si", 0.3333, 0.6667, 0.22], ["Si", 0.3333, 0.1667, 0.22], ["Si", 0.5, 0.5, 0.22], ["Si", 0.6667, 0.8333, 0.22], ["Si", 0.5, 1.0, 0.22], ["Si", 0.6667, 0.3333, 0.22], ["Si", 0.8333, 0.6667, 0.22], ["Si", 0.8333, 0.1667, 0.22], ["C", 0.1667, 0.6667, 0.2337], ["C", 0.3333, 0.0, 0.2337], ["C", 0.1667, 0.1667, 0.2337], ["C", 0.3333, 0.5, 0.2337], ["C", 0.5, 0.8333, 0.2337], ["C", 0.5, 0.3333, 0.2337], ["C", 0.6667, 0.6667, 0.2337], ["C", 0.8333, 0.0, 0.2337], ["C", 0.6667, 0.1667, 0.2337], ["C", 0.8333, 0.5, 0.2337], ["C", 0.0, 0.8333, 0.2337], ["C", 0.0, 0.3333, 0.2337], ["H", 0.1667, 0.6667, 0.2571], ["H", 0.3333, 0.0, 0.2571], ["H", 0.1667, 0.1667, 0.2571], ["H", 0.3333, 0.5, 0.2571], ["H", 0.5, 0.8333, 0.2571], ["H", 0.5, 0.3333, 0.2571], ["H", 0.6667, 0.6667, 0.2571], ["H", 0.8333, 0.0, 0.2571], ["H", 0.6667, 0.1667, 0.2571], ["H", 0.8333, 0.5, 0.2571], ["H", 0.0, 0.8333, 0.2571], ["H", 0.0, 0.3333, 0.2571], ["O", 0.3801, 0.3198, 0.8012], ["Zr", 0.1667, 0.4776, 0.6596], ["Zr", 0.1755, 0.5065, 0.9351], ["Zr", 0.9521, 0.8242, 0.9338], ["Si", 0.0574, 0.9182, 0.7808], ["Si", 0.6657, 0.1877, 0.886], ["O", 0.004, 0.0012, 0.9633], ["Si", 0.9836, 0.0372, 0.8293], ["O", 0.1818, 0.8425, 0.965], ["O", 0.9371, 0.9433, 0.7612], ["O", 0.3573, 0.2153, 0.9065], ["Zr", 0.0102, 0.8294, 0.66], ["O", 0.1916, 0.7788, 0.8744], ["O", 0.479, 0.7414, 0.8483], ["O", 0.1878, 0.3516, 0.91], ["O", 0.8346, 0.1772, 0.6338], ["O", 0.5256, 0.4909, 0.719], ["O", 0.7023, 0.8194, 0.7351], ["N", 0.9763, 0.8709, 0.705], ["O", 0.1683, 0.3428, 0.9641], ["Zr", 0.4378, 0.3554, 0.7545], ["O", 0.5009, 0.5357, 0.9646], ["O", 0.3774, 0.0598, 0.8039], ["N", 0.984, 0.3238, 0.6852], ["O", 0.4814, 0.2461, 0.6842], ["N", 0.0158, 0.013, 0.6389], ["O", 0.3634, 0.6693, 0.6364], ["O", 0.5828, 0.8763, 0.9105], ["O", 0.9242, 0.6041, 0.8539], ["O", 0.1479, 0.8125, 0.6326], ["Si", 0.0316, 0.6339, 0.8807], ["O", 0.485, 0.8413, 0.6841], ["O", 0.3129, 0.1668, 0.634], ["Si", 0.3076, 0.1549, 0.8149], ["O", 0.8314, 0.6575, 0.9633], ["O", 0.8404, 0.6882, 0.6351], ["Si", 0.2824, 0.5678, 0.7688], ["O", 0.3463, 0.7105, 0.748], ["O", 0.5052, 0.4854, 0.635], ["N", 0.3338, 0.6951, 0.9614], ["O", 0.6598, 0.7234, 0.805], ["O", 0.857, 0.0347, 0.8095], ["O", 0.3611, 0.6298, 0.9083], ["Zr", 0.4605, 0.0501, 0.6766], ["O", 0.5636, 0.6628, 0.677], ["Zr", 0.4685, 0.6573, 0.7181], ["Zr", 0.0093, 0.2759, 0.88], ["O", 0.3884, 0.0079, 0.7208], ["O", 0.8389, 0.1605, 0.9667], ["Zr", 0.8262, 0.3777, 0.6639], ["O", 0.6169, 0.5259, 0.8441], ["O", 0.0554, 0.176, 0.8509], ["O", 0.3352, 0.8993, 0.9182], ["O", 0.9066, 0.0767, 0.7166], ["O", 0.9532, 0.7601, 0.7955], ["O", 0.0559, 0.4987, 0.8931], ["Zr", 0.7184, 0.8992, 0.7804], ["O", 0.2293, 0.9562, 0.6768], ["O", 0.7068, 0.1703, 0.919], ["Zr", 0.7652, 0.0266, 0.9331], ["O", 0.1418, 0.4249, 0.7558], ["O", 0.6535, 0.8523, 0.6353], ["Zr", 0.2965, 0.0262, 0.8864], ["O", 0.5278, 0.2359, 0.7586], ["Zr", 0.5501, 0.6837, 0.9323], ["Zr", 0.8497, 0.1142, 0.6745], ["Zr", 0.5747, 0.4569, 0.675], ["Si", 0.8767, 0.9145, 0.7262], ["Zr", 0.4191, 0.8057, 0.8816], ["O", 0.4805, 0.9904, 0.9664], ["O", 0.4298, 0.5458, 0.7666], ["Zr", 0.7267, 0.4645, 0.9264], ["O", 0.0186, 0.5019, 0.9625], ["N", 0.1714, 0.32, 0.6355], ["Si", 0.1745, 0.1717, 0.6492], ["O", 0.5869, 0.5218, 0.9113], ["O", 0.6536, 0.3368, 0.889], ["O", 0.244, 0.2217, 0.7385], ["O", 0.5062, 0.0503, 0.8757], ["O", 0.9378, 0.645, 0.9101], ["N", 0.2749, 0.5014, 0.6993], ["N", 0.1226, 0.0472, 0.8084], ["Zr", 0.1793, 0.1826, 0.9332], ["O", 0.1169, 0.9815, 0.9101], ["O", 0.4864, 0.0016, 0.6348], ["Zr", 0.1239, 0.3163, 0.7184], ["Zr", 0.4345, 0.0226, 0.7641], ["O", 0.9549, 0.1245, 0.9115], ["Zr", 0.446, 0.5742, 0.8219], ["Zr", 0.8221, 0.6898, 0.8304], ["O", 0.7764, 0.5077, 0.6847], ["Zr", 0.472, 0.3852, 0.8731], ["O", 0.585, 0.9706, 0.7751], ["O", 0.6677, 0.3373, 0.6346], ["O", 0.6675, 0.3542, 0.9628], ["O", 0.9094, 0.8837, 0.848], ["O", 0.3087, 0.1749, 0.9645], ["O", 0.8065, 0.2191, 0.8671], ["Si", 0.336, 0.8565, 0.9515], ["O", 0.2778, 0.585, 0.8038], ["O", 0.7796, 0.8163, 0.9205], ["N", 0.0062, 0.5026, 0.638], ["O", 0.6911, 0.152, 0.6829], ["Si", 0.516, 0.7602, 0.6572], ["O", 0.1721, 0.1807, 0.6849], ["O", 0.6623, 0.8477, 0.9654], ["Zr", 0.1999, 0.0276, 0.7144], ["O", 0.3455, 0.4459, 0.857], ["O", 0.1849, 0.94, 0.7587], ["O", 0.3401, 0.1717, 0.8511]]}, "structure_after_r2scan": {"lattice_angstrom": [[9.228, 5.328, 0.0], [-9.228, 5.328, 0.0], [0.0, 0.0, 45.788]], "sites_fractional": [["Si", 0.0023, 0.5001, 0.6002], ["Si", 0.1653, 0.829, 0.5975], ["Si", 0.0005, 0.9986, 0.5995], ["Si", 0.1666, 0.3295, 0.5976], ["Si", 0.3403, 0.6668, 0.5981], ["Si", 0.3311, 0.1644, 0.5976], ["Si", 0.5013, 0.4944, 0.5995], ["Si", 0.6663, 0.8353, 0.5985], ["Si", 0.4977, 0.0008, 0.5992], ["Si", 0.6667, 0.3331, 0.5985], ["Si", 0.8337, 0.6684, 0.599], ["Si", 0.834, 0.1684, 0.598], ["C", 0.171, 0.6642, 0.5853], ["C", 0.3319, 0.9984, 0.5847], ["C", 0.1649, 0.1637, 0.5838], ["C", 0.3354, 0.4985, 0.5853], ["C", 0.501, 0.835, 0.5849], ["C", 0.4997, 0.33, 0.5846], ["C", 0.6654, 0.6667, 0.5858], ["C", 0.8339, 0.9997, 0.5858], ["C", 0.6661, 0.166, 0.585], ["C", 0.8349, 0.5013, 0.5856], ["C", 0.9996, 0.8332, 0.5844], ["C", 0.001, 0.3337, 0.5847], ["Si", 0.1674, 0.6656, 0.5438], ["Si", 0.3331, 0.9999, 0.5436], ["Si", 0.1658, 0.1655, 0.5432], ["Si", 0.3337, 0.4997, 0.5438], ["Si", 0.4998, 0.8336, 0.5436], ["Si", 0.5, 0.3327, 0.5436], ["Si", 0.6663, 0.6665, 0.5441], ["Si", 0.8337, 0.9997, 0.5439], ["Si", 0.6663, 0.1666, 0.5438], ["Si", 0.834, 0.5003, 0.5441], ["Si", 0.9998, 0.8337, 0.5436], ["Si", 0.0001, 0.3337, 0.5437], ["C", 0.1667, 0.5, 0.5299], ["C", 0.3333, 0.8333, 0.5299], ["C", 0.1667, 1.0, 0.5299], ["C", 0.3333, 0.3333, 0.5299], ["C", 0.5, 0.6667, 0.5299], ["C", 0.5, 0.1667, 0.5299], ["C", 0.6667, 0.5, 0.5299], ["C", 0.8333, 0.8333, 0.5299], ["C", 0.6667, 1.0, 0.5299], ["C", 0.8333, 0.3333, 0.5299], ["C", 0.0, 0.6667, 0.5299], ["C", 0.0, 0.1667, 0.5299], ["Si", 0.1667, 0.5, 0.4885], ["Si", 0.3333, 0.8333, 0.4885], ["Si", 0.1667, 1.0, 0.4885], ["Si", 0.3333, 0.3333, 0.4885], ["Si", 0.5, 0.6667, 0.4885], ["Si", 0.5, 0.1667, 0.4885], ["Si", 0.6667, 0.5, 0.4885], ["Si", 0.8333, 0.8333, 0.4885], ["Si", 0.6667, 1.0, 0.4885], ["Si", 0.8333, 0.3333, 0.4885], ["Si", 0.0, 0.6667, 0.4885], ["Si", 0.0, 0.1667, 0.4885], ["C", 0.1667, 0.6667, 0.4747], ["C", 0.3333, 0.0, 0.4747], ["C", 0.1667, 0.1667, 0.4747], ["C", 0.3333, 0.5, 0.4747], ["C", 0.5, 0.8333, 0.4747], ["C", 0.5, 0.3333, 0.4747], ["C", 0.6667, 0.6667, 0.4747], ["C", 0.8333, 0.0, 0.4747], ["C", 0.6667, 0.1667, 0.4747], ["C", 0.8333, 0.5, 0.4747], ["C", 0.0, 0.8333, 0.4747], ["C", 0.0, 0.3333, 0.4747], ["Si", 0.1667, 0.6667, 0.4335], ["Si", 0.3333, 0.0, 0.4335], ["Si", 0.1667, 0.1667, 0.4335], ["Si", 0.3333, 0.5, 0.4335], ["Si", 0.5, 0.8333, 0.4335], ["Si", 0.5, 0.3333, 0.4335], ["Si", 0.6667, 0.6667, 0.4335], ["Si", 0.8333, 0.0, 0.4335], ["Si", 0.6667, 0.1667, 0.4335], ["Si", 0.8333, 0.5, 0.4335], ["Si", 0.0, 0.8333, 0.4335], ["Si", 0.0, 0.3333, 0.4335], ["C", 1.0, 0.5, 0.4199], ["C", 0.1667, 0.8333, 0.4199], ["C", 0.0, 0.0, 0.4199], ["C", 0.1667, 0.3333, 0.4199], ["C", 0.3333, 0.6667, 0.4199], ["C", 0.3333, 0.1667, 0.4199], ["C", 0.5, 0.5, 0.4199], ["C", 0.6667, 0.8333, 0.4199], ["C", 0.5, 1.0, 0.4199], ["C", 0.6667, 0.3333, 0.4199], ["C", 0.8333, 0.6667, 0.4199], ["C", 0.8333, 0.1667, 0.4199], ["Si", 1.0, 0.5, 0.3785], ["Si", 0.1667, 0.8333, 0.3785], ["Si", 0.0, 0.0, 0.3785], ["Si", 0.1667, 0.3333, 0.3785], ["Si", 0.3333, 0.6667, 0.3785], ["Si", 0.3333, 0.1667, 0.3785], ["Si", 0.5, 0.5, 0.3785], ["Si", 0.6667, 0.8333, 0.3785], ["Si", 0.5, 1.0, 0.3785], ["Si", 0.6667, 0.3333, 0.3785], ["Si", 0.8333, 0.6667, 0.3785], ["Si", 0.8333, 0.1667, 0.3785], ["C", 0.1667, 0.6667, 0.3648], ["C", 0.3333, 0.0, 0.3648], ["C", 0.1667, 0.1667, 0.3648], ["C", 0.3333, 0.5, 0.3648], ["C", 0.5, 0.8333, 0.3648], ["C", 0.5, 0.3333, 0.3648], ["C", 0.6667, 0.6667, 0.3648], ["C", 0.8333, 0.0, 0.3648], ["C", 0.6667, 0.1667, 0.3648], ["C", 0.8333, 0.5, 0.3648], ["C", 0.0, 0.8333, 0.3648], ["C", 0.0, 0.3333, 0.3648], ["H", 0.1667, 0.6667, 0.3414], ["H", 0.3333, 0.0, 0.3414], ["H", 0.1667, 0.1667, 0.3414], ["H", 0.3333, 0.5, 0.3414], ["H", 0.5, 0.8333, 0.3414], ["H", 0.5, 0.3333, 0.3414], ["H", 0.6667, 0.6667, 0.3414], ["H", 0.8333, 0.0, 0.3414], ["H", 0.6667, 0.1667, 0.3414], ["H", 0.8333, 0.5, 0.3414], ["H", 0.0, 0.8333, 0.3414], ["H", 0.0, 0.3333, 0.3414], ["Si", 0.0021, 0.4992, 0.9983], ["Si", 0.1667, 0.8343, 0.0014], ["Si", 0.9991, 0.0011, 0.9999], ["Si", 0.1654, 0.3342, 0.0005], ["Si", 0.3329, 0.6708, 0.9997], ["Si", 0.3297, 0.1687, 0.9996], ["Si", 0.4982, 0.5044, 0.9994], ["Si", 0.6657, 0.8352, 0.0011], ["Si", 0.4984, 0.001, 0.0019], ["Si", 0.6651, 0.3346, 0.9988], ["Si", 0.8301, 0.6612, 0.9996], ["Si", 0.8342, 0.1665, 0.001], ["C", 0.165, 0.6669, 0.0138], ["C", 0.3317, 0.0028, 0.0143], ["C", 0.1639, 0.1672, 0.0139], ["C", 0.3315, 0.5024, 0.0133], ["C", 0.4995, 0.8343, 0.0146], ["C", 0.4987, 0.3357, 0.0125], ["C", 0.6672, 0.6675, 0.0134], ["C", 0.8334, 0.9993, 0.0143], ["C", 0.666, 0.1686, 0.0131], ["C", 0.8341, 0.4982, 0.0128], ["C", 0.9976, 0.8321, 0.0126], ["C", 1.0, 0.3345, 0.0138], ["Si", 0.1662, 0.6661, 0.0549], ["Si", 0.3329, 0.0007, 0.0553], ["Si", 0.1658, 0.1667, 0.055], ["Si", 0.3329, 0.5006, 0.0547], ["Si", 0.4996, 0.8329, 0.0554], ["Si", 0.4998, 0.3338, 0.0544], ["Si", 0.6668, 0.6666, 0.0548], ["Si", 0.8336, 0.9997, 0.0552], ["Si", 0.6665, 0.1673, 0.0548], ["Si", 0.8337, 0.4993, 0.0545], ["Si", 0.9993, 0.8329, 0.0548], ["Si", 0.0002, 0.3339, 0.0549], ["C", 0.1667, 0.5, 0.0686], ["C", 0.3333, 0.8333, 0.0686], ["C", 0.1667, 1.0, 0.0686], ["C", 0.3333, 0.3333, 0.0686], ["C", 0.5, 0.6667, 0.0686], ["C", 0.5, 0.1667, 0.0686], ["C", 0.6667, 0.5, 0.0686], ["C", 0.8333, 0.8333, 0.0686], ["C", 0.6667, 1.0, 0.0686], ["C", 0.8333, 0.3333, 0.0686], ["C", 0.0, 0.6667, 0.0686], ["C", 0.0, 0.1667, 0.0686], ["Si", 0.1667, 0.5, 0.11], ["Si", 0.3333, 0.8333, 0.11], ["Si", 0.1667, 1.0, 0.11], ["Si", 0.3333, 0.3333, 0.11], ["Si", 0.5, 0.6667, 0.11], ["Si", 0.5, 0.1667, 0.11], ["Si", 0.6667, 0.5, 0.11], ["Si", 0.8333, 0.8333, 0.11], ["Si", 0.6667, 1.0, 0.11], ["Si", 0.8333, 0.3333, 0.11], ["Si", 0.0, 0.6667, 0.11], ["Si", 0.0, 0.1667, 0.11], ["C", 0.1667, 0.6667, 0.1238], ["C", 0.3333, 0.0, 0.1238], ["C", 0.1667, 0.1667, 0.1238], ["C", 0.3333, 0.5, 0.1238], ["C", 0.5, 0.8333, 0.1238], ["C", 0.5, 0.3333, 0.1238], ["C", 0.6667, 0.6667, 0.1238], ["C", 0.8333, 0.0, 0.1238], ["C", 0.6667, 0.1667, 0.1238], ["C", 0.8333, 0.5, 0.1238], ["C", 0.0, 0.8333, 0.1238], ["C", 0.0, 0.3333, 0.1238], ["Si", 0.1667, 0.6667, 0.165], ["Si", 0.3333, 0.0, 0.165], ["Si", 0.1667, 0.1667, 0.165], ["Si", 0.3333, 0.5, 0.165], ["Si", 0.5, 0.8333, 0.165], ["Si", 0.5, 0.3333, 0.165], ["Si", 0.6667, 0.6667, 0.165], ["Si", 0.8333, 0.0, 0.165], ["Si", 0.6667, 0.1667, 0.165], ["Si", 0.8333, 0.5, 0.165], ["Si", 0.0, 0.8333, 0.165], ["Si", 0.0, 0.3333, 0.165], ["C", 1.0, 0.5, 0.1786], ["C", 0.1667, 0.8333, 0.1786], ["C", 0.0, 0.0, 0.1786], ["C", 0.1667, 0.3333, 0.1786], ["C", 0.3333, 0.6667, 0.1786], ["C", 0.3333, 0.1667, 0.1786], ["C", 0.5, 0.5, 0.1786], ["C", 0.6667, 0.8333, 0.1786], ["C", 0.5, 1.0, 0.1786], ["C", 0.6667, 0.3333, 0.1786], ["C", 0.8333, 0.6667, 0.1786], ["C", 0.8333, 0.1667, 0.1786], ["Si", 1.0, 0.5, 0.22], ["Si", 0.1667, 0.8333, 0.22], ["Si", 0.0, 0.0, 0.22], ["Si", 0.1667, 0.3333, 0.22], ["Si", 0.3333, 0.6667, 0.22], ["Si", 0.3333, 0.1667, 0.22], ["Si", 0.5, 0.5, 0.22], ["Si", 0.6667, 0.8333, 0.22], ["Si", 0.5, 1.0, 0.22], ["Si", 0.6667, 0.3333, 0.22], ["Si", 0.8333, 0.6667, 0.22], ["Si", 0.8333, 0.1667, 0.22], ["C", 0.1667, 0.6667, 0.2337], ["C", 0.3333, 0.0, 0.2337], ["C", 0.1667, 0.1667, 0.2337], ["C", 0.3333, 0.5, 0.2337], ["C", 0.5, 0.8333, 0.2337], ["C", 0.5, 0.3333, 0.2337], ["C", 0.6667, 0.6667, 0.2337], ["C", 0.8333, 0.0, 0.2337], ["C", 0.6667, 0.1667, 0.2337], ["C", 0.8333, 0.5, 0.2337], ["C", 0.0, 0.8333, 0.2337], ["C", 0.0, 0.3333, 0.2337], ["H", 0.1667, 0.6667, 0.2571], ["H", 0.3333, 0.0, 0.2571], ["H", 0.1667, 0.1667, 0.2571], ["H", 0.3333, 0.5, 0.2571], ["H", 0.5, 0.8333, 0.2571], ["H", 0.5, 0.3333, 0.2571], ["H", 0.6667, 0.6667, 0.2571], ["H", 0.8333, 0.0, 0.2571], ["H", 0.6667, 0.1667, 0.2571], ["H", 0.8333, 0.5, 0.2571], ["H", 0.0, 0.8333, 0.2571], ["H", 0.0, 0.3333, 0.2571], ["O", 0.3874, 0.3062, 0.8003], ["Zr", 0.1701, 0.4726, 0.6595], ["Zr", 0.1786, 0.5005, 0.9354], ["Zr", 0.961, 0.8191, 0.9348], ["Si", 0.0626, 0.9076, 0.7807], ["Si", 0.6709, 0.1801, 0.8863], ["O", 0.0037, 0.9981, 0.9631], ["Si", 0.9897, 0.0282, 0.829], ["O", 0.1806, 0.838, 0.9646], ["O", 0.9436, 0.9328, 0.7606], ["O", 0.3595, 0.2088, 0.9061], ["Zr", 0.0107, 0.8219, 0.6595], ["O", 0.1944, 0.7728, 0.8741], ["O", 0.4812, 0.7325, 0.848], ["O", 0.1929, 0.3474, 0.9097], ["O", 0.8346, 0.1751, 0.6336], ["O", 0.5309, 0.4773, 0.7179], ["O", 0.7072, 0.8049, 0.7351], ["N", 0.982, 0.8596, 0.7046], ["O", 0.1697, 0.3378, 0.964], ["Zr", 0.4456, 0.3425, 0.7538], ["O", 0.4999, 0.5283, 0.9642], ["O", 0.3822, 0.046, 0.8038], ["N", 0.9898, 0.3129, 0.6845], ["O", 0.487, 0.2346, 0.6834], ["N", 0.0144, 0.0084, 0.6387], ["O", 0.3666, 0.6635, 0.6361], ["O", 0.5925, 0.8679, 0.9093], ["O", 0.9283, 0.5942, 0.8541], ["O", 0.1483, 0.8087, 0.6322], ["Si", 0.0358, 0.6281, 0.8811], ["O", 0.4868, 0.8317, 0.6835], ["O", 0.3123, 0.1626, 0.6334], ["Si", 0.3141, 0.1432, 0.8146], ["O", 0.8311, 0.6493, 0.9632], ["O", 0.8404, 0.686, 0.6347], ["Si", 0.2869, 0.5551, 0.7678], ["O", 0.3504, 0.6977, 0.7469], ["O", 0.5053, 0.481, 0.6345], ["N", 0.3324, 0.6899, 0.9613], ["O", 0.664, 0.7117, 0.8047], ["O", 0.863, 0.0239, 0.8089], ["O", 0.3676, 0.6226, 0.9084], ["Zr", 0.4666, 0.0371, 0.6769], ["O", 0.57, 0.6559, 0.6768], ["Zr", 0.4737, 0.6428, 0.7179], ["Zr", 0.0155, 0.2699, 0.8796], ["O", 0.3899, 0.9931, 0.7207], ["O", 0.8408, 0.1564, 0.9663], ["Zr", 0.8274, 0.3637, 0.6632], ["O", 0.6201, 0.5148, 0.8437], ["O", 0.0594, 0.1673, 0.8506], ["O", 0.338, 0.8878, 0.918], ["O", 0.9064, 0.0605, 0.7155], ["O", 0.957, 0.7495, 0.7954], ["O", 0.0619, 0.4947, 0.8936], ["Zr", 0.7244, 0.8877, 0.7799], ["O", 0.2341, 0.9494, 0.6763], ["O", 0.7092, 0.1556, 0.919], ["Zr", 0.7735, 0.0183, 0.9333], ["O", 0.1449, 0.4123, 0.7554], ["O", 0.6556, 0.8467, 0.635], ["Zr", 0.301, 0.0195, 0.8867], ["O", 0.531, 0.2189, 0.7577], ["Zr", 0.5575, 0.6771, 0.932], ["Zr", 0.8572, 0.1027, 0.6732], ["Zr", 0.579, 0.4449, 0.6735], ["Si", 0.8806, 0.901, 0.7258], ["Zr", 0.4251, 0.7987, 0.8819], ["O", 0.4778, 0.9852, 0.9663], ["O", 0.4332, 0.5325, 0.765], ["Zr", 0.7322, 0.4593, 0.9271], ["O", 0.0195, 0.4972, 0.9623], ["N", 0.1719, 0.3151, 0.6352], ["Si", 0.1749, 0.1662, 0.6488], ["O", 0.5944, 0.5177, 0.9107], ["O", 0.6589, 0.329, 0.89], ["O", 0.2517, 0.2111, 0.7378], ["O", 0.511, 0.0438, 0.8758], ["O", 0.9432, 0.6406, 0.9103], ["N", 0.2797, 0.4894, 0.6988], ["N", 0.1283, 0.0374, 0.808], ["Zr", 0.1831, 0.1785, 0.9332], ["O", 0.1221, 0.9755, 0.9107], ["O", 0.4876, 0.999, 0.6345], ["Zr", 0.1289, 0.3056, 0.7178], ["Zr", 0.4368, 0.0062, 0.7639], ["O", 0.9616, 0.1188, 0.9111], ["Zr", 0.4517, 0.5678, 0.8218], ["Zr", 0.827, 0.6795, 0.8303], ["O", 0.7804, 0.4971, 0.6836], ["Zr", 0.4768, 0.378, 0.873], ["O", 0.5907, 0.9568, 0.7742], ["O", 0.67, 0.3365, 0.6344], ["O", 0.667, 0.346, 0.9628], ["O", 0.915, 0.874, 0.8476], ["O", 0.3108, 0.1698, 0.9644], ["O", 0.8127, 0.214, 0.8672], ["Si", 0.3355, 0.8496, 0.9516], ["O", 0.2857, 0.576, 0.8028], ["O", 0.7886, 0.811, 0.921], ["N", 0.0084, 0.4952, 0.6379], ["O", 0.6966, 0.1391, 0.6822], ["Si", 0.5196, 0.7512, 0.657], ["O", 0.1742, 0.171, 0.6844], ["O", 0.663, 0.8411, 0.9652], ["Zr", 0.2043, 0.0158, 0.714], ["O", 0.3494, 0.4359, 0.8563], ["O", 0.1883, 0.9253, 0.7585], ["O", 0.346, 0.1626, 0.8509]]}, "definitions": "The barrier for holes is the channel's valence edge less the insulator's, and that for electrons is the insulator's conduction edge less the channel's. By our own rule, the glass's valence edge passes over one filled level for every 20 anions, which in oxides usually puts it 0.2 to 0.7 eV under the highest, and with nitrogen can put it further. Its conduction edge passes over up to as many empty levels that are spread over fewer than ten atoms.", "run_times": ["r²SCAN and HSE06 on the channel's crystal (8 atoms): 8 s on 16 vCPUs (Intel Xeon).", "melt, quench and vibrations of the glass with PET-MAD, 6 runs (105 atoms): 953 to 1,936 s each on 4 vCPUs (AMD EPYC, Intel Xeon).", "r²SCAN relaxation of the glass in the DFT code, 6 runs (105 atoms): 197 to 907 s each on 16 vCPUs (AMD EPYC, Intel Xeon).", "levels of the glass in the DFT code, once with HSE06 and twice with dielectric-dependent PBE0, 6 runs (105 atoms): 199 to 550 s each on 16 vCPUs (AMD EPYC, Intel Xeon).", "melt and quench of the insulator on the channel with PET-MAD, 10 runs (278 atoms): 1,479 to 4,851 s each on 16 vCPUs (AMD EPYC).", "r²SCAN relaxation of the stack in the DFT code, 10 runs (374 atoms): 189 to 527 s each on 16 vCPUs (AMD EPYC, Intel Xeon)."]}